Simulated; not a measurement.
{"property": "adsorption energy", "adsorbate": "OH", "adsorbate_name": "hydroxyl radical", "adsorbate_formula": "HO", "surface": "bare amorphous InGaZnO₄", "series": ["Adsorption of OHx on bare amorphous InGaZnO₄, changing the number of H", "Adsorption of the radicals CH3, NH2, OH and F on bare amorphous InGaZnO₄, changing the element"], "definition": "The energy of the slab with one adsorbate, less those of the relaxed clean slab and the free adsorbate, so that a negative one means binding. It has no zero-point, thermal or spin–orbit term.", "method": "Plane-wave PAW DFT, with a dipole correction and Gaussian smearing of 0.01 eV, extrapolated to none. r²SCAN+rVV10 relaxed the slabs at a cutoff of 570 eV with the Γ point. rev-vdW-DF2, RPBE-D3 and HSE06-D3 are self-consistent single points on those structures, at 510 eV. D3 is the dftd3 library's, with zero damping for RPBE and Becke–Johnson damping for HSE06. The free adsorbate is in a box, at Γ. The DFT code's cutoffs are the middle of a smooth edge, and its single points have its search for lower electronic states. Its runs with the adsorbate are spin-polarised, with the total moment held. This state may have a partly filled band, so it and the clean slab also had single points with a Γ-centred 3×3 mesh. Those move its energy in r²SCAN+rVV10 only by 0.00 eV, and the first mesh's values are kept.", "slab": "The slab was cut from a glass that the learned potential PET-MAD-S 1.6 quenched from the melt, and that r²SCAN+rVV10 relaxed to zero stress. Its lower part is held, and carries three split water molecules. That potential placed the water, and annealed the slab, and r²SCAN+rVV10 then chose among several forms. Its cell has 51 O, 12 Zn, 12 In, 12 Ga and 6 H, and one adsorbate on one side, which is 0.86 per nm².", "search": "The learned potential PET-MAD with D3 proposed poses from 80 starts and 24 further moves. DFT took a few steps in 10 trials, and went on to relax 3. The search was for the whole molecule, and didn't look for its reactions, whose products may lie much lower. Starts were put in contact, so a barrier may lie between the gas and a structure here.", "known_errors": "Against 25 measured energies of small molecules on bare MgO, TiO₂ and ZnO, r²SCAN+rVV10 passed our check. It missed them by 0.12 eV on average (20% of their mean), always binding too strongly, and changes between like cases by 0.08 eV (23%). The other methods' errors in the energies were 9% in rev-vdW-DF2, 17% in RPBE-D3, 24% in HSE06-D3 and 19% in ωB97M-V. None of those adsorbates was a radical or a reactive fragment, so this case counts as unchecked. In 76 adsorptions of molecules on silicon and, less often, its oxide and nitride, mostly weak ones, the mean differences from our values corrected to CCSD(T) were 8% (0.05 eV) for r²SCAN+rVV10, 10% for rev-vdW-DF2, 12% for ωB97M-V, 15% for RPBE-D3 and 17% for HSE06-D3. In 70 random cases, two searches that were at least as thorough as this one differed by over 0.05 eV in five (by up to 1.2 eV, or about 50%), and in a sixth only one of them found a minimum with the molecule whole. So a lower structure is missed in a few per cent or more. In 25 cases, 1.3 to 2 times the area moved the energy by 0.02 eV on average (1%), and 0.19 at most. In 27 cases on nine crystalline faces, a slab half as thick again moved it by 0.01 eV on average (1%) and 0.08 at most, but on rutile TiO₂(110) the thickness moved it by up to 0.3 eV (12%). ", "notes": ["This is one patch of 1.2 nm² of one glass, whose sites differ from each other and from other patches'."], "doubts": ["Some of these results are doubtful; see the notes after them."], "adsorption_energy_eV": {"r²SCAN+rVV10": -1.94, "rev-vdW-DF2": -2.06, "RPBE-D3": -1.83, "HSE06-D3": -1.34}, "agreement": "The 4 functionals agree on the sign. They span 0.72 eV, or 37% of r²SCAN+rVV10's value.", "in_r²SCAN+rVV10": {"geometry": {"about": "A bond here is a distance within 0.4 Å of the sum of two covalent radii, or 0.3 Å with H.", "binding": "Its O is bonded to 2 Zn of the surface.", "bonds_to_the_surface": {"adsorbate O to surface Zn (which had bonds to 3 O)": {"ang": [1.94, 1.98], "bond_index_ICOBI": [0.29, 0.24]}}, "height_of_its_lowest_O_over_the_outermost_O_ang": -0.04, "its_most_changed_bonds_free_and_adsorbed_ang": {"O–H": [[0.973, 0.96]]}, "largest_move_in_the_slab_but_for_H_ang": {"Zn": 0.69}, "shortest_distance_to_its_periodic_images_ang": 10.46}, "parts_of_the_energy_eV": {"straining_the_slab": 1.61, "straining_the_adsorbate": 0.01, "joining_the_two_in_those_shapes": -3.56}, "rVV10's_term_within_the_whole_eV": -0.08, "bader_charges_e": {"net_on_the_adsorbate's_atoms": -0.65, "at_its_closest_bonds_before_and_after": {"adsorbate O": [-0.56, -1.24], "surface Zn (which had bonds to 3 O)": [1.28, 1.34]}}, "dipole_of_the_free_adsorbate_debye": 1.64, "shift_of_the_vacuum_level_on_adsorption_eV": -0.27, "moments_muB": {"free_adsorbate": 1.0, "clean_slab": 0.0, "slab_with_the_adsorbate": 1.0, "of_which_on_the_adsorbate_by_hirshfeld": 0.01, "largest_on_an_atom_of_the_slab": {"O": 0.35}}, "vibrations": {"about": "Harmonic and unscaled. The slab is fixed but for atoms bonded to the adsorbate (unless 6.5 or more times as heavy as their partner), so some modes are partly the slab's. The zero-point change is with all of it fixed. The adsorbed list has only modes with over 12% of their kinetic energy on the adsorbate. Modes against the surface are rough, and those under 100 cm⁻¹ aren't listed.", "free_per_cm": [3716], "adsorbed_per_cm": [3849, 856, 477, 415, 324, 221, 123], "change_of_zero_point_energy_on_adsorption_eV": 0.14}, "other_relaxed_structures": [{"binding": "Its O is bonded to 1 In and 2 Zn of the surface. It donates 1 hydrogen bond. Within the slab 1 Zn–O bond opened and 1 In–O bond formed.", "closest_bonds": ["adsorbate O to surface In (which had bonds to 4 O), 2.24 Å", "adsorbate O to surface Zn (which had bonds to 3 O), 2.08 Å"], "energy_from_the_same_zero_eV": -1.75}], "structure": {"about": "In Å, from the slab's nearest atom, with z along the outward normal.", "cell_ang": [[10.829, 0.0, 0.0], [0.318, 10.751, 0.0], [0.0, 0.0, 28.0]], "adsorbate": ["O 0.97 -0.96 1.39", "H 0.57 -1.14 2.24"], "nearest_atoms_of_the_slab": ["Zn 0.00 0.00 0.00", "Zn 1.92 -2.39 0.39", "O 1.31 -1.21 -1.14", "O 1.00 -4.01 0.64", "Zn 3.19 -0.49 -0.99", "O -2.04 -3.01 1.10", "O 0.27 1.82 -0.51", "O 3.82 -2.10 -0.21", "O -1.86 -0.22 -0.63", "Ga -0.84 -4.05 0.23", "Ga -2.36 -1.95 -0.35"]}}, "orbital_levels_from_the_vacuum_eV": {"about": "A thin slab's edges differ from a thick crystal's, and may be those of either face. An empty level within 1.2 eV of the vacuum is left out.", "r²SCAN+rVV10": {"clean_slab_over_the_whole_zone": {"highest_filled": -7.22, "lowest_empty": -5.28}, "free_adsorbate": {"highest_filled": -7.69, "lowest_empty": -5.34}, "with_the_adsorbate_on_the_mesh": {"highest_filled": -7.06, "lowest_empty": -6.97, "shares_of_those_on_the_adsorbate": [0.01, 0.01]}}, "HSE06": {"clean_slab_over_the_whole_zone": {"highest_filled": -8.01, "lowest_empty": -4.99}, "free_adsorbate": {"highest_filled": -8.82, "lowest_empty": -4.72}, "with_the_adsorbate_on_the_mesh": {"highest_filled": -7.59, "lowest_empty": -7.22, "shares_of_those_on_the_adsorbate": [0.0, 0.01]}}}, "notes_on_the_results": {"doubts": ["With the adsorbate the slab has little or no gap in r²SCAN+rVV10, so the energy may depend more than usual on the cell, the mesh and the functional."]}, "runs_below": "They are those on the slab with its adsorbate, and any that ran out of memory. The references' had like inputs, and are left out with their warnings. The first steps were stopped after six on purpose, which the DFT code can call a failure.", "run_times": ["search for poses with the learned potential PET-MAD-S 1.6.0 and D3 (95 atoms): 853 s on 16 vCPUs (AMD EPYC).", "r²SCAN+rVV10 first steps from several poses in the DFT code, 3 runs (95 atoms): 381 to 696 s each on 8 vCPUs (AMD EPYC).", "r²SCAN+rVV10 relaxation (95 atoms): 189 s on 8 vCPUs (AMD EPYC).", "r²SCAN+rVV10 forces at displaced structures, for vibrations, in the DFT code (95 atoms): 1,623 s on 8 vCPUs (AMD EPYC).", "r²SCAN+rVV10 single point, 2 runs (95 atoms): 175 to 377 s each on 8 vCPUs (AMD EPYC).", "rev-vdW-DF2 and RPBE single points (95 atoms): 237 s on 8 vCPUs (AMD EPYC).", "HSE06 single point (95 atoms): 24 s on one H200.", "r²SCAN+rVV10 single point (95 atoms): 517 s on 16 vCPUs (Intel Xeon)."]}